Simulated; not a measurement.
{"formula": "Tl2SbSe3", "space_group": "C2/m", "property": "plasma frequency and Fermi velocity", "method": {"name": "r²SCAN+rVV10", "program": "The DFT code and BoltzTraP2 26.3.1", "known_error": "In our tests on 28 metals, its plasma frequencies missed the measured ones by 13% in the median and were mostly too high, most of all in the magnets Fe and FeSn, at 1.7 and 2.6 times the measured."}, "notes": ["BoltzTraP2 interpolated the bands from 504 irreducible k-points. The sums over the Fermi surface are at 300 K, without spin–orbit coupling. The plasma frequency is Drude's, unscreened. All electrons are taken to have one mean free path λ, which isn't calculated. Correlations that make electrons heavier are left out."], "caution": "Some of these results are doubtful; see the notes after them.", "structure": {"cell": {"a": 7.172, "b": 12.399, "c": 7.905, "beta": 107.68}, "sites": [["Tl", "2a", 0, 0, 0], ["Tl", "2d", 0, 0.5, 0.5], ["Tl", "4g", 0, 0.333, 0], ["Sb", "4h", 0, 0.1669, 0.5], ["Se", "4i", 0.2386, 0, 0.7166], ["Se", "8j", 0.2389, 0.3335, 0.7154]], "relaxed_in": "r²SCAN+rVV10", "starting_structure": "a calculated one from the Alexandria database"}, "values": {"plasma_frequency_eV": 0.4, "rms_fermi_velocity_1e5_m_per_s": 2.54, "resistivity_times_mean_free_path_1e-16_ohm_m2": 830, "lowest_plasma_frequency_eV": 0.36, "highest_plasma_frequency_eV": 0.45, "resistivity_times_mean_free_path_along_best_axis_1e-16_ohm_m2": 677, "resistivity_times_mean_free_path_along_worst_axis_1e-16_ohm_m2": 951}, "ground_state": {"method": "r²SCAN+rVV10", "program": "dft", "energy_above_hull_meV_per_atom": 21, "magnetic_order": "none"}, "notes_on_the_results": {"notes": ["The plasma frequency is 0.45 eV at 9° from [101], 0.38 along b and 0.36 at 14° from [10−1], with a root mean square of 0.40. On their own k-mesh, these sums have 0.027 states per eV and atom at the Fermi level.", "The resistivity times λ is 677 × 10⁻¹⁶ Ω m² at 8° from [101], 922 along b and 951 at 13° from [10−1], with a harmonic mean of 830.", "In this method it has few carriers, whose number rests on a slight overlap of the bands, so these figures are only rough.", "The remaining notes are on the crystal's structure and ground state.", "The ground state's bands, in r²SCAN+rVV10, touch or overlap only slightly, and that functional can close a real gap."]}, "run_times": {"this_property": ["r²SCAN+rVV10 single point with band energies, 5 runs (12 atoms, 84 k-points): from 18 s (bands at 75 k-points) to 41 s (bands at 320 k-points) on 16 vCPUs (Intel Xeon), summing to 2.3 min.", "BoltzTraP2, band interpolation and Boltzmann transport, 3 runs (12 atoms, 4 bands): from 3 s (75 irreducible k-points) to 3 s (504 irreducible k-points) on 4 vCPUs (AMD EPYC), summing to 9 s.", "Together these used 38 vCPU-minutes."]}}